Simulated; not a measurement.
{"formula": "CaZnF4", "space_group": "I4_1/a", "property": "band gap", "method": {"name": "HSE06, without phonons or spin–orbit coupling, but for the values that name the coupling", "program": "dft", "known_error": "In our tests on 19 halides to which it gave over 6 eV, HSE06 was 2 eV narrower than the measured gap on average."}, "caution": "The crystal's structure or ground state is in some doubt; see the notes after the results.", "values": {"band_gap_eV": 7.76, "gap_type": "direct", "valence_top_at": "Γ", "conduction_bottom_at": "Γ", "least_direct_gap_eV": 7.76, "band_gap_with_spin_orbit_eV": 7.76}, "structure": {"origin_choice": 2, "cell": {"a": 5.257, "c": 10.987}, "sites": [["Ca", "4a", 0, 0.25, 0.125], ["Zn", "4b", 0, 0.25, 0.625], ["F", "16f", 0.1794, 0.0096, 0.2857]], "relaxed_in": "r²SCAN", "starting_structure": "a measured one from the Crystallography Open Database"}, "ground_state": {"method": "r²SCAN", "program": "dft", "energy_above_hull_meV_per_atom": 13, "band_gap_eV": 6.05, "magnetic_order": "none"}, "notes_on_the_results": {"notes": ["Spin–orbit coupling doesn't change the gap in r²SCAN on this structure, and so is taken not to change HSE06's.", "The remaining notes are on the crystal's structure and ground state.", "Learned potentials relaxed some other structures of this formula and put them higher, and DFT didn't calculate them, so one may still be lower."]}, "run_times": {"this_property": ["HSE06 single point (12 atoms, 32 k-points): 15 s on 16 vCPUs (Intel Xeon).", "r²SCAN+SOC single point with band energies (12 atoms, 75 k-points, with a search for the band edges): 51 s on 16 vCPUs (AMD EPYC).", "Together these used 18 vCPU-minutes.", "Of these, the runs added for a study of the band edges with spin–orbit coupling used 14 vCPU-minutes."]}}